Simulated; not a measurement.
{"formula": "Al2AsP", "space_group": "P-4m2", "property": "phonon spectrum", "method": {"name": "harmonic phonons by finite displacements in r²SCAN", "program": "The DFT code for the forces and phonopy 4.13 for the dynamical matrices, with our own scripts for the force constants, their interpolation and the sums", "known_error": "In our tests of r²SCAN on insulators without moments, the highest optical frequency at Γ, without any longitudinal shift, was typically 1.3% from the measured one (91 crystals) and the entropy at 298 K 1.2% (62), with nine in ten within about 6 and 4%, but one soft polar mode was 30% too low. Those tests had phonopy's usual interpolation, and not this one, which hasn't been tested against measurement. It's least sure for the softest sound waves, which it can make too stiff or too soft, and so for the displacements, above all in layers, chains or molecules."}, "notes": ["The force constants are from frozen waves at 15 distinct wavevectors, on a superlattice that is at least 19 Å across.", "The LO–TO splitting is from Born charges and ε∞ found by perturbation theory with r²SCAN.", "The optical frequencies at Γ are without the shift of the longitudinal modes.", "The sums over the modes are given whether or not the crystal survives to each temperature, and leave out anharmonicity and thermal expansion.", "An instability between the calculated wavevectors could be missed, as could a weak one to a uniform strain.", "The Debye temperature is that of a Debye spectrum with the same mean frequency, and can lie far from the usual one, which rests on the sound waves.", "The remaining notes are on the crystal's structure and ground state.", "The gap in r²SCAN is typically 20 to 30% too narrow, by our tests."], "values": {"has_imaginary_modes": false, "highest_frequency_cm-1": 462, "optical_frequencies_at_gamma_cm-1": [131, 131, 276, 349, 349, 405, 410, 417, 417], "highest_longitudinal_frequency_at_gamma_cm-1": 462, "frequencies_at_zone_boundary_cm-1": {"R": [81, 87, 97, 109, 256, 294, 357, 378, 382, 395, 404, 413], "Z": [91, 91, 122, 122, 156, 214, 348, 348, 407, 407, 408, 461], "X": [94, 128, 143, 158, 216, 253, 351, 353, 367, 406, 408, 419], "M": [111, 124, 124, 150, 280, 280, 342, 384, 384, 394, 404, 407], "A": [147, 149, 149, 201, 262, 262, 350, 351, 355, 392, 392, 397]}, "dispersion_cm-1": {"(ζ, 0, 0)": {"ζ = 0": [0, 0, 0, 131, 131, 276, 349, 355, 405, 410, 417, 462], "ζ = 1/8*": [35, 48, 71, 131, 151, 271, 350, 356, 394, 408, 415, 457], "ζ = 1/4": [64, 89, 128, 131, 187, 262, 350, 350, 376, 407, 411, 447], "ζ = 3/8*": [85, 124, 130, 157, 207, 258, 346, 350, 368, 407, 408, 432], "ζ = 1/2": [94, 128, 143, 158, 216, 253, 351, 353, 367, 406, 408, 419]}, "(ζ, ζ, 0)": {"ζ = 0": [0, 0, 0, 131, 131, 276, 349, 355, 405, 410, 417, 462], "ζ = 1/8*": [61, 61, 92, 146, 156, 266, 351, 355, 384, 402, 416, 455], "ζ = 1/4": [101, 102, 150, 165, 209, 256, 347, 351, 367, 387, 410, 446], "ζ = 3/8*": [114, 120, 141, 156, 260, 269, 344, 366, 382, 386, 402, 423], "ζ = 1/2": [111, 124, 124, 150, 280, 280, 342, 384, 384, 394, 404, 407]}, "(0, 0, ζ)": {"ζ = 0": [0, 0, 0, 131, 131, 278, 349, 349, 405, 417, 417, 458], "ζ = 1/8*": [32, 32, 47, 130, 130, 272, 349, 349, 404, 416, 416, 457], "ζ = 1/4*": [61, 61, 93, 129, 129, 255, 349, 349, 404, 413, 413, 457], "ζ = 3/8*": [82, 82, 125, 125, 135, 231, 348, 348, 407, 409, 409, 459], "ζ = 1/2": [91, 91, 122, 122, 156, 214, 348, 348, 407, 407, 408, 461]}}, "density_of_states": {"bin_width_cm-1": 25, "percent_of_modes": [0, 0, 1, 6, 10, 11, 5, 3, 2, 4, 8, 1, 0, 5, 17, 9, 15, 3, 1]}, "mean_frequency_cm-1": 273, "mean_frequency_by_element_cm-1": {"Al": 307, "As": 181, "P": 299}, "debye_temperature_of_the_mean_frequency_K": 524, "widest_gap_cm-1": 48, "branch_groups": [{"branches": 6, "range_cm-1": [0, 294], "kinetic_energy_percent": {"As": 42, "Al": 33, "P": 25}}, {"branches": 6, "range_cm-1": [342, 462], "kinetic_energy_percent": {"Al": 67, "P": 25}}], "zero_point_energy_meV_per_atom": 50.8, "vibrational_free_energy_meV_per_atom": {"50 K": 51, "100 K": 49, "200 K": 38, "298 K": 18, "600 K": -83, "1000 K": -274}, "vibrational_entropy_J_per_K_mol_atoms": {"50 K": 1.5, "100 K": 6.0, "200 K": 15.5, "298 K": 23.4, "600 K": 39.3, "1000 K": 51.7}, "isochoric_heat_capacity_J_per_K_mol_atoms": {"50 K": 3.7, "100 K": 9.7, "200 K": 17.9, "298 K": 21.2, "600 K": 23.9, "1000 K": 24.6}, "isochoric_specific_heat_at_298_K_J_per_g_K": 0.53, "mean_on_site_force_constant_N_per_m": {"Al": 170, "As": 187, "P": 188}, "rms_displacement_along_one_axis_at_298_K_Å": {"Al": 0.086, "As": 0.08, "P": 0.081}, "rms_displacement_along_one_axis_at_0_K_Å": {"Al": 0.051, "As": 0.04, "P": 0.048}, "rms_displacement_by_axis_at_298_K_Å": {"Al": {"c": 0.086, "perpendicular to c": 0.086}, "As": {"c": 0.08, "perpendicular to c": 0.081}, "P": {"c": 0.081, "perpendicular to c": 0.08}}}, "structure": {"cell": {"a": 3.943, "c": 5.578}, "sites": [["Al", "2g", 0, 0.5, 0.2581], ["As", "1a", 0, 0, 0], ["P", "1c", 0.5, 0.5, 0.5]], "relaxed_in": "r²SCAN", "starting_structure": "a calculated one, made by putting other elements into a structure from the Materials Project or the Crystallography Open Database and relaxing it with the learned potential PET-OMat"}, "ground_state": {"method": "r²SCAN", "program": "dft", "energy_above_hull_meV_per_atom": 7, "magnetic_order": "none"}, "notes_on_the_results": {"notes": ["For the interpolation, each force constant, apart from the dipoles' part, which is summed by Ewald's method, is shared among its pair's periodic images, with weights that fall as the seventh power of their distance, and the shares are then adjusted to meet Born and Huang's conditions of rotational invariance and zero stress. That leaves the modes at the superlattice's own wavevectors as they were calculated.", "The zone's boundary is listed only where a wave doubles the cell. The softest mode there has 76% of its kinetic energy on As and 24% on Al, and moves the atoms mostly perpendicular to c.", "The dispersion's lines are in the reciprocal axes of the conventional cell, and run from Γ up to the wave that doubles the primitive cell. A point with * is interpolated, which is least sure for the lowest branches, and can make a real mode imaginary, or an imaginary one real. At ζ = 0 the longitudinal modes have their shift for that direction."]}, "run_times": {"this_property": ["r²SCAN single point, 21 runs: from 8 s (4 atoms, 256 k-points) to 39 s (8 atoms, 128 k-points) on 4 vCPUs, summing to 10 min.", "r²SCAN single point, 46 runs: from 10 s (16 atoms, 64 k-points) to 28 s (32 atoms, 32 k-points) on 16 vCPUs (AMD EPYC), summing to 13 min.", "r²SCAN DFPT permittivity and Born charges with their ground state (4 atoms, 245 k-points, 700-point k-mesh for the density and further k-points of its own for the field's response): 4 s on one H100 GPU.", "phonopy, phonon spectrum and thermal properties from given force constants (4 atoms): 2 s on 4 vCPUs (AMD EPYC).", "phonopy, phonon spectrum and thermal properties from given force constants (4 atoms): 2 s on 1 vCPU (Intel Xeon).", "phonopy, phonon density of states from given force constants (4 atoms): 1 s on 1 vCPU (Intel Xeon).", "phonopy, phonon dispersion from given force constants (4 atoms): 1 s on 1 vCPU (Intel Xeon).", "Together these used 4.3 vCPU-hours and 4 s of an H100."]}}